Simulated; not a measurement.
{"formula": "ZrTi4N6", "space_group": "Cmcm", "property": "electron–phonon coupling and superconductivity", "method": {"name": "Harmonic phonons and their coupling to the electrons by linear response in PBEsol, without spin–orbit coupling, and then the isotropic Eliashberg equations, with an assumed μ* of 0.13, the conventional value (arXiv:cond-mat/9604124), which we take at the phonons' root mean square energy", "program": "dft", "known_error": "In our tests on 33 superconductors, which were without spin–orbit coupling, it missed the measured transition temperatures by a factor of about two on average, and 19 values of λ that are inferred from experiment by a factor of 1.4."}, "notes": ["The mesh of phonons stands for a supercell 13 Å wide. The electrons' smearing of 0.4 eV, with which the phonons were calculated, can hide a weak charge-density wave. For the sums over the Fermi surface, the phonons and their coupling were interpolated onto a much denser mesh.", "Our own script gets the gap at 0 K, which is Δ and not 2Δ, from the isotropic transition by Mitrović's fit, the coherence length from that gap, and the penetration depth from λ and the plasma energy, as means over directions for a crystal without defects.", "It's in PBEsol since the DFT code's linear response in r²SCAN, as we've set it up, could have outlasted the time that we give a run."], "values": {"electron_phonon_coupling_lambda": 0.79, "lambda_by_the_element_that_moves": {"Zr": 0.11, "Ti": 0.42, "N": 0.27}, "three_lowest_branches_share_of_lambda_percent": 17, "most_strongly_coupled_share_of_the_zone_that_gives_half_of_lambda_percent": 42, "superconducting_temperature_K": 13, "superconducting_temperature_at_other_mu_star_K": {"0.10": 17, "0.16": 9.7}, "superconducting_temperature_anisotropic_K": 15, "superconducting_temperature_by_mcmillans_formula_K": 14, "superconducting_temperature_by_allen_and_dynes_formula_K": 15, "superconducting_gap_meV": 2.0, "gap_spread_percent": 51, "london_penetration_depth_nm": 81, "coherence_length_nm": 19, "sommerfeld_coefficient_with_phonon_enhancement_mJ_per_K2_per_mol_of_formula_units": 17, "states_of_both_spins_at_fermi_level_per_eV_per_atom": 0.36, "plasma_energy_eV": 3.2, "root_mean_square_fermi_speed_1e6_m_per_s": 0.33, "coupling_weighted_logarithmic_mean_phonon_energy_meV": 33, "coupling_weighted_root_mean_square_phonon_energy_meV": 42, "lambda_times_mean_square_phonon_energy_meV2": 1400, "phonon_energy_below_which_half_of_lambda_lies_meV": 33, "highest_phonon_energy_meV": 85}, "structure": {"cell": {"a": 2.974, "b": 9.845, "c": 15.167}, "sites": [["Zr", "4c", 0, 0.1503, 0.25], ["Ti", "8f", 0, 0.1025, 0.6331], ["Ti", "8f", 0, 0.3655, 0.5462], ["N", "4a", 0, 0, 0], ["N", "4c", 0, 0.8118, 0.25], ["N", "8f", 0, 0.2689, 0.0852], ["N", "8f", 0, 0.46, 0.6626]], "relaxed_in": "r²SCAN", "starting_structure": "a calculated one from the Alexandria database"}, "ground_state": {"method": "r²SCAN", "program": "dft", "energy_above_hull_meV_per_atom": 0, "magnetic_order": "none"}, "notes_on_the_results": {"notes": ["The values aren't for the structure given, but for the one to which it relaxes again in PBEsol, where its volume is 2.1% smaller.", "The anisotropic transition temperature is from equations that let the gap vary over the Fermi surface, and follow the density of states away from the Fermi level. At a quarter of that temperature, the middle 90% of the states at the Fermi level have gaps of 1.70 to 2.84 meV, a spread of 51% of their mean.", "With an eighth of the points on the mesh for the Fermi surface, λ comes out within 1%, and the transition 0.1 K lower. The full mesh's density of states is within 3% of the converged one. The phonons' own mesh wasn't refined. At q = (0, 0, 0.5), q = (0, 1, 0.5) and q = (0.5, 0.5, 0.5) in the reciprocal axes of the cell that is given, where a distortion would double the primitive cell, the phonons are merely interpolated, so an instability there could be missed."]}, "run_times": {"this_property": ["PBEsol single point (22 atoms, 48 k-points): 15 s on 4 vCPUs (Intel Xeon).", "PBEsol single point (22 atoms, 480 k-points): 11 s on 16 vCPUs (AMD EPYC).", "PBEsol relaxation (22 atoms, 216 k-points, 6 steps): 30 s on 16 vCPUs (AMD EPYC).", "PBEsol DFPT electron–phonon coupling with its ground state, Boltzmann resistivity and Eliashberg equations (22 atoms, 324 k-points, 12-point q-mesh, 2,592-point fine k- and q-mesh): 2.4 h on 60 vCPUs (Intel Xeon).", "Together these used 147 vCPU-hours."]}}